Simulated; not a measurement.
{"series": "Core levels after adsorption of O3 on the bare (110) faces of zinc-blende semiconductors", "what_changes": "the compound", "about": "These values are gathered from the members' own records, and the series may have further members that aren't given here. A pair of members is compared in the methods that have both. The methods disagree on it if two put it in opposite orders, each by more than any stated margin, and it's otherwise too close to tell if one is within that margin. Signs are counted likewise. A percentage is null where the mean size is within the margin. Agreement between methods doesn't show that they're right.", "quantities": [{"quantity": "O 1s binding energy from the clean face's vacuum level, in eV", "methods_and_checks": ["Plane-wave PAW DFT in VASP 6.6.1, as the difference of total energies with and without a core hole, corrected on a surface for the hole's periodic images. Each functional takes the same structure, which r²SCAN+rVV10 in our DFT code relaxed, mostly from a learned potential's proposal. Each element's binding energies are tied to one measured line, so the functionals' agreement on their size shows little, and it's their changes between members that test them. The runs have a frozen core, and on our test molecules r²SCAN's 2p shifts of Al, Si, P and S were on average 6 to 7% larger than all-electron PySCF's, by up to 0.6 eV, and some metals' were off by as large a share or more. A small shift whose initial- and final-state parts nearly cancel can be off by a larger one. A member with unlike atoms of an element gives the sort that its note names. Unless the quantity names an element, that atom can be of another element from one member to the next, as the one that binds comes first. Outside metals each face has its own zero, its vacuum level, so a change of binding energy between faces includes that of their potentials, and spectra wouldn't show it as it stands. Members can differ in their site and coverage, and their own records have the known errors."], "members": [{"member": "bare GaAs(110)", "note": "1s of O in O3, bonded to O, and to 2 Ga of the surface; its own record has a doubt; its sort is unchecked against measurements. Its energy was slow to settle, probably as electrons drifted into a level that the hole pulls down, so every functional's value may include some or all of that transfer.", "r²SCAN": 536.65, "HSE06": 536.83, "PBEsol": 536.65}, {"member": "bare In₀.₅Ga₀.₅As(110)", "note": "1s of O in O3, bonded to O, and to Ga of the surface; its own record has a doubt; its sort is unchecked against measurements. Its energy was slow to settle, probably as electrons drifted into a level that the hole pulls down, so every functional's value may include some or all of that transfer.", "r²SCAN": 535.67, "HSE06": 535.7, "PBEsol": 535.74}], "agreement": {"margin": 0.1, "all methods": {"on_each_member's_sign": {"agree": 2, "disagree": 0}, "on_each_pair's_order": {"agree": 1, "disagree": 0}}, "HSE06 against r²SCAN": {"on_each_member's_sign": {"agree": 2, "disagree": 0}, "on_each_pair's_order": {"agree": 1, "disagree": 0}, "mean_difference": 0.105, "mean_absolute_difference_as_percent_of_the_mean_size": 0.0, "mean_absolute_difference_in_changes_between_members_as_percent_of_their_mean_size": 15.3}, "PBEsol against r²SCAN": {"on_each_member's_sign": {"agree": 2, "disagree": 0}, "on_each_pair's_order": {"agree": 1, "disagree": 0}, "mean_difference": 0.035, "mean_absolute_difference_as_percent_of_the_mean_size": 0.0, "mean_absolute_difference_in_changes_between_members_as_percent_of_their_mean_size": 7.1}}}, {"quantity": "shift from free O3's O bonded to O, in eV", "methods_and_checks": ["Plane-wave PAW DFT in VASP 6.6.1, as the difference of total energies with and without a core hole, corrected on a surface for the hole's periodic images. Each functional takes the same structure, which r²SCAN+rVV10 in our DFT code relaxed, mostly from a learned potential's proposal. Each element's binding energies are tied to one measured line, so the functionals' agreement on their size shows little, and it's their changes between members that test them. The runs have a frozen core, and on our test molecules r²SCAN's 2p shifts of Al, Si, P and S were on average 6 to 7% larger than all-electron PySCF's, by up to 0.6 eV, and some metals' were off by as large a share or more. A small shift whose initial- and final-state parts nearly cancel can be off by a larger one. A member with unlike atoms of an element gives the sort that its note names. Unless the quantity names an element, that atom can be of another element from one member to the next, as the one that binds comes first. Outside metals each face has its own zero, its vacuum level, so a change of binding energy between faces includes that of their potentials, and spectra wouldn't show it as it stands. Members can differ in their site and coverage, and their own records have the known errors."], "members": [{"member": "bare GaAs(110)", "note": "1s of O in O3, bonded to O, and to 2 Ga of the surface; counted from free O3's O bonded to O; its own record has a doubt; its sort is unchecked against measurements. Its energy was slow to settle, probably as electrons drifted into a level that the hole pulls down, so every functional's value may include some or all of that transfer.", "r²SCAN": -5.1, "HSE06": -4.93, "PBEsol": -5.13}, {"member": "bare In₀.₅Ga₀.₅As(110)", "note": "1s of O in O3, bonded to O, and to Ga of the surface; counted from free O3's O bonded to O; its own record has a doubt; its sort is unchecked against measurements. Its energy was slow to settle, probably as electrons drifted into a level that the hole pulls down, so every functional's value may include some or all of that transfer.", "r²SCAN": -6.08, "HSE06": -6.05, "PBEsol": -6.03}], "agreement": {"margin": 0.1, "all methods": {"on_each_member's_sign": {"agree": 2, "disagree": 0}, "on_each_pair's_order": {"agree": 1, "disagree": 0}}, "HSE06 against r²SCAN": {"on_each_member's_sign": {"agree": 2, "disagree": 0}, "on_each_pair's_order": {"agree": 1, "disagree": 0}, "mean_difference": 0.1, "mean_absolute_difference_as_percent_of_the_mean_size": 1.8, "mean_absolute_difference_in_changes_between_members_as_percent_of_their_mean_size": 14.3}, "PBEsol against r²SCAN": {"on_each_member's_sign": {"agree": 2, "disagree": 0}, "on_each_pair's_order": {"agree": 1, "disagree": 0}, "mean_difference": 0.01, "mean_absolute_difference_as_percent_of_the_mean_size": 0.7, "mean_absolute_difference_in_changes_between_members_as_percent_of_their_mean_size": 8.2}}}, {"quantity": "shift from free O3's O bonded to 2 O, in eV", "methods_and_checks": ["Plane-wave PAW DFT in VASP 6.6.1, as the difference of total energies with and without a core hole, corrected on a surface for the hole's periodic images. Each functional takes the same structure, which r²SCAN+rVV10 in our DFT code relaxed, mostly from a learned potential's proposal. Each element's binding energies are tied to one measured line, so the functionals' agreement on their size shows little, and it's their changes between members that test them. The runs have a frozen core, and on our test molecules r²SCAN's 2p shifts of Al, Si, P and S were on average 6 to 7% larger than all-electron PySCF's, by up to 0.6 eV, and some metals' were off by as large a share or more. A small shift whose initial- and final-state parts nearly cancel can be off by a larger one. A member with unlike atoms of an element gives the sort that its note names. Unless the quantity names an element, that atom can be of another element from one member to the next, as the one that binds comes first. Outside metals each face has its own zero, its vacuum level, so a change of binding energy between faces includes that of their potentials, and spectra wouldn't show it as it stands. Members can differ in their site and coverage, and their own records have the known errors."], "members": [{"member": "bare GaAs(110)", "note": "1s of O in O3, bonded to 2 O; counted from free O3's O bonded to 2 O; its own record has a doubt; its sort is unchecked against measurements. Its energy was slow to settle, probably as electrons drifted into a level that the hole pulls down, so every functional's value may include some or all of that transfer. Its values, but for PBEsol's, are from a second start, which stops sooner, with less transfer of electrons, and where a transfer is real the first may be the better.", "r²SCAN": -8.99, "HSE06": -8.96, "PBEsol": -9.04}, {"member": "bare In₀.₅Ga₀.₅As(110)", "note": "1s of O in O3, bonded to 2 O; counted from free O3's O bonded to 2 O; its own record has a doubt; its sort is unchecked against measurements. Its energy was slow to settle, probably as electrons drifted into a level that the hole pulls down, so every functional's value may include some or all of that transfer.", "r²SCAN": -9.22, "HSE06": -9.35, "PBEsol": -9.13}], "agreement": {"margin": 0.1, "all methods": {"on_each_member's_sign": {"agree": 2, "disagree": 0}, "on_each_pair's_order": {"agree": 0, "disagree": 0, "too_close_to_tell": 1}}, "HSE06 against r²SCAN": {"on_each_member's_sign": {"agree": 2, "disagree": 0}, "on_each_pair's_order": {"agree": 1, "disagree": 0}, "mean_difference": -0.05, "mean_absolute_difference_as_percent_of_the_mean_size": 0.9, "mean_absolute_difference_in_changes_between_members_as_percent_of_their_mean_size": 69.6}, "PBEsol against r²SCAN": {"on_each_member's_sign": {"agree": 2, "disagree": 0}, "on_each_pair's_order": {"agree": 0, "disagree": 0, "too_close_to_tell": 1}, "mean_difference": 0.02, "mean_absolute_difference_as_percent_of_the_mean_size": 0.8, "mean_absolute_difference_in_changes_between_members_as_percent_of_their_mean_size": 60.9}}}, {"quantity": "shift from the substrate's own line, of a surface atom that the species has changed, in eV", "methods_and_checks": ["Plane-wave PAW DFT in VASP 6.6.1, as the difference of total energies with and without a core hole, corrected on a surface for the hole's periodic images. Each functional takes the same structure, which r²SCAN+rVV10 in our DFT code relaxed, mostly from a learned potential's proposal. Each element's binding energies are tied to one measured line, so the functionals' agreement on their size shows little, and it's their changes between members that test them. The runs have a frozen core, and on our test molecules r²SCAN's 2p shifts of Al, Si, P and S were on average 6 to 7% larger than all-electron PySCF's, by up to 0.6 eV, and some metals' were off by as large a share or more. A small shift whose initial- and final-state parts nearly cancel can be off by a larger one. A member with unlike atoms of an element gives the sort that its note names. Unless the quantity names an element, that atom can be of another element from one member to the next, as the one that binds comes first. Outside metals each face has its own zero, its vacuum level, so a change of binding energy between faces includes that of their potentials, and spectra wouldn't show it as it stands. Members can differ in their site and coverage, and their own records have the known errors."], "members": [{"member": "bare GaAs(110)", "note": "2p3/2 of surface Ga bonded to 3 As, and to O of the species; its sort is unchecked against measurements", "r²SCAN": 0.27, "HSE06": 0.3, "PBEsol": 0.26}, {"member": "bare In₀.₅Ga₀.₅As(110)", "note": "3d5/2 of surface As bonded to 2 Ga and In, and to O of the species; its sort is unchecked against measurements", "r²SCAN": 1.19, "HSE06": 1.28, "PBEsol": 1.03}], "agreement": {"margin": 0.1, "all methods": {"on_each_member's_sign": {"agree": 2, "disagree": 0}, "on_each_pair's_order": {"agree": 1, "disagree": 0}}, "HSE06 against r²SCAN": {"on_each_member's_sign": {"agree": 2, "disagree": 0}, "on_each_pair's_order": {"agree": 1, "disagree": 0}, "mean_difference": 0.06, "mean_absolute_difference_as_percent_of_the_mean_size": 8.2, "mean_absolute_difference_in_changes_between_members_as_percent_of_their_mean_size": 6.5}, "PBEsol against r²SCAN": {"on_each_member's_sign": {"agree": 2, "disagree": 0}, "on_each_pair's_order": {"agree": 1, "disagree": 0}, "mean_difference": -0.085, "mean_absolute_difference_as_percent_of_the_mean_size": 11.6, "mean_absolute_difference_in_changes_between_members_as_percent_of_their_mean_size": 16.3}}}]}